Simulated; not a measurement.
{"formula": "Sc2Co3Pt", "space_group": "R-3m", "property": "magnetic ground state among collinear orders", "method": {"name": "r²SCAN", "program": "dft", "known_error": "On metals of V to Ni other than oxides and halides in our tests, it told rightly whether a magnet has a net moment or is an antiferromagnet in 82 of 96, made strong magnets' net moments 14% too large on average, and gave moments to 13 of 22 that have no magnetic order. Its competing phases and elements may have used any of our builds. Put on one zero, their energies agreed within 0.13 meV per atom in nine of ten, but about one magnetic run in fifty ended in another state."}, "notes": ["The moments are spins alone, and a site's is that within a sphere whose radius is about 0.4 of its atom's shortest bond.", "The values with spin–orbit coupling rest on a further run, with no atom moved and the spins started along c. All the others leave it out.", "Moments that are too large can reverse the polarisation's sign, as they do in iron.", "r²SCAN puts the magnetic metals Cr, Fe and Co too low in energy beside many of their compounds, so one that has been made can seem unstable, most of all where that element is among its competing phases.", "In our tests r²SCAN made most magnetic metals' net moments too large, a few by over half. A weak moment can be several times too large, and even a large one may not be real."], "caution": "Some of these results are doubtful; see the notes after them.", "values": {"magnetic_order": "ferromagnetic", "kind_of_order_is_decided_in_this_method": true, "net_moment_μB_per_formula_unit": 3.32, "magnetisation_T": 0.44, "site_moments_μB": {"Sc": -0.36, "Co": 1.65}, "spin_polarisation_at_fermi_level_percent": -26, "with_spin_orbit": {"sizes_of_spin_moments_μB": {"Sc": 0.35, "Co": 1.67}, "net_spin_moment_μB_per_formula_unit": 3.41}, "without_it_on_the_same_k_points": {"sizes_of_spin_moments_μB": {"Sc": 0.36, "Co": 1.66}, "net_spin_moment_μB_per_formula_unit": 3.38}, "list_of_orders": [{"order": "parallel spins", "energy_meV_per_magnetic_atom": 0}, {"order": "spins opposed in none of the Co–Co pairs at 2.40 Å and half at 4.63 Å", "energy_meV_per_magnetic_atom": 14.7}, {"order": "spins opposed in none of the Co–Co pairs at 2.40 Å and all at 4.63 Å", "energy_meV_per_magnetic_atom": 29}, {"order": "spins opposed in 1/3 of the Co–Co pairs at 2.40 Å and 1/3 at 4.63 Å", "energy_meV_per_magnetic_atom": 157}]}, "structure": {"cell": {"a": 4.805, "c": 13.248}, "sites": [["Sc", "6c", 0, 0, 0.3855], ["Co", "9d", 0.5, 0, 0.5], ["Pt", "3a", 0, 0, 0]], "relaxed_in": "r²SCAN", "starting_structure": "a calculated one from the Alexandria database"}, "ground_state": {"method": "r²SCAN", "program": "dft", "energy_above_hull_meV_per_atom": 8}, "notes_on_the_results": {"notes": ["By their coarse meshes of k-points, the list's energies can be several meV off.", "The polarisation is averaged over about 0.1 eV, and is negative since it favours the minority spin.", "The opposed moments on Sc are too small to count in the order's name, and over 0.5 μB they would make it ferrimagnetic.", "This is the lowest state found from 11 collinear starts. The list's distances and energies, per Co, are from rougher runs with fewer k-points, on the structure relaxed from parallel spins. With the two compared states relaxed and with the full k-points, the best other state of short period (spins opposed in none of the pairs at 2.40 Å and all at 4.63 Å) lies 27 meV per Co higher. An order that turns over less often, as with two layers up and two down, or unevenly, as with one spin in four, lies closer to parallel spins, at +12.8 meV per Co with the full k-points, but isn't counted as the best other state. The list leaves out further states, from +166 up."]}}